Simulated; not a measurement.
{"formula": "VRhPt6", "space_group": "P4/mmm", "property": "Bader charges", "method": {"name": "r²SCAN, with Bader's analysis of the density", "program": "our DFT code", "known_error": "In our tests on over 100 crystals, our DFT code's and VASP's mean charges of an element differed by 0.01 e in the median, and by about 0.3 e at most, in perchlorates, where our DFT code's match a calculation with all the electrons."}, "notes": ["Sites are numbered by element in the order of the structure's list, and are given only where an element's atoms differ by 0.05 e or more.", "A Bader charge is not an oxidation state: in a salt it's usually smaller, and in an alloy it also counts how the atoms share the space.", "Our own script averages the atoms' charges, and gives any maximum of the density on a bond between two like atoms of a non-metal or metalloid to those atoms.", "Electrons between the atoms, as in an electride, count as an atom's unless the density has a maximum there.", "The values leave out spin–orbit coupling.", "The remaining notes are on the crystal's structure and ground state.", "r²SCAN can give a metal moments that are too large, or that the real one lacks, and can choose the wrong order."], "structure": {"cell": {"a": 3.894, "c": 7.82}, "sites": [["V", "1a", 0, 0, 0], ["Rh", "1b", 0, 0, 0.5], ["Pt", "1c", 0.5, 0.5, 0], ["Pt", "1d", 0.5, 0.5, 0.5], ["Pt", "4i", 0, 0.5, 0.2441]], "relaxed_in": "r²SCAN", "starting_structure": "a calculated one from the Alexandria database"}, "values": {"mean_charges_e": {"V": 1.43, "Rh": 0.23, "Pt": -0.28}, "charges_of_unlike_sites_e": {"Pt1": -0.38, "Pt2": -0.14, "Pt3": -0.28}, "mean_basin_volumes_Å3": {"V": 8.9, "Rh": 13.7, "Pt": 16.0}}, "ground_state": {"method": "r²SCAN", "program": "our DFT code", "energy_above_hull_meV_per_atom": 47, "magnetic_order": "antiferromagnetic"}, "run_times": {"this_property": ["Our DFT code, r²SCAN single point with Bader charges (16 atoms, 392 k-points, spin-polarised): 1.8 min on 16 vCPUs (Intel Xeon)."]}}